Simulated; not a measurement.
{"formula": "NH4B11O16(OH)2", "space_group": "C2/c", "property": "spin–orbit splittings at the band edges", "method": {"name": "r²SCAN with spin–orbit coupling", "program": "dft", "known_error": "In our tests on 11 semiconductors with no atom heavier than tellurium, r²SCAN's split-off energies were typically 5% under the measured ones (in Carrier and Wei, arXiv:cond-mat/0403409), while its gaps are usually too narrow, and its spin splittings have had only one test against measurement (Sakano et al., arXiv:1205.3005)."}, "notes": ["The bands, and so the gap, were made self-consistent with spin–orbit coupling, with no atom moved.", "The crystal has an inversion, which with time reversal keeps every level twofold, so no band's spins are split.", "The remaining notes are on the crystal's structure and ground state.", "The gap in r²SCAN+rVV10 is typically 20 to 30% too narrow, by our tests."], "structure": {"cell": {"a": 14.177, "b": 9.952, "c": 10.686, "beta": 108.04}, "sites": [["N", "4e", 0, 0.2337, 0.25], ["H", "8f", 0.0586, 0.1742, 0.2994], ["H", "8f", 0.02, 0.2921, 0.1831], ["H", "8f", 0.194, 0.2715, 0.8163], ["B", "4e", 0, 0.862, 0.25], ["B", "8f", 0.0249, 0.2589, 0.9557], ["B", "8f", 0.0967, 0.0864, 0.6032], ["B", "8f", 0.1438, 0.4376, 0.0719], ["B", "8f", 0.2202, 0.022, 0.4891], ["B", "8f", 0.2283, 0.3673, 0.678], ["O", "8f", 0.056, 0.1947, 0.5246], ["O", "8f", 0.06, 0.2267, 0.857], ["O", "8f", 0.0634, 0.3558, 0.0505], ["O", "8f", 0.0669, 0.0519, 0.7065], ["O", "8f", 0.1555, 0.4632, 0.6645], ["O", "8f", 0.1648, 0.0071, 0.5711], ["O", "8f", 0.2072, 0.4268, 0.9987], ["O", "8f", 0.21, 0.1263, 0.4006], ["O", "8f", 0.238, 0.263, 0.7623]], "relaxed_in": "r²SCAN+rVV10", "starting_structure": "a measured one from the Crystallography Open Database"}, "values": {"r²SCAN_gap_without_the_coupling_eV": 6.52, "r²SCAN_gap_with_the_coupling_eV": 6.52, "valence_top_at": "Γ", "conduction_bottom_at": "Γ", "valence_spin_splitting_meV": 0, "valence_spin_splitting_coefficient_α_eV_Å": 0, "conduction_spin_splitting_meV": 0, "conduction_spin_splitting_coefficient_α_eV_Å": 0}, "ground_state": {"method": "r²SCAN+rVV10", "program": "dft", "energy_above_hull_meV_per_atom": 13, "magnetic_order": "none"}, "notes_on_the_results": {"notes": ["Without the coupling, neither edge is a threefold level that lies clear of the other bands, so no split-off energy is given."]}, "run_times": {"this_property": ["r²SCAN single point, 2 runs (72 atoms): 11 s (18 k-points) and 20 s (60 k-points) on 16 vCPUs (AMD EPYC).", "r²SCAN single point with band energies, 2 runs (72 atoms, 18 k-points): 12 s (bands at 5 k-points) and 27 s (bands at 44 k-points) on 16 vCPUs (AMD EPYC).", "r²SCAN+SOC single point with band energies (72 atoms, 18 k-points, with a search for the band edges over many further k-points): 45 s on 16 vCPUs (AMD EPYC).", "Together these used 31 vCPU-minutes."]}}